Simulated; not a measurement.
{"formula": "Mg2Au3Zn2", "space_group": "Cmmm", "property": "relaxed structure and formation energy", "method": {"name": "r²SCAN", "program": "dft", "known_error": "On alloys and other crystals with few anions or none in our tests, it missed measured formation enthalpies by 0.05 eV per atom and volumes by 1.5% on average. Its competing phases and elements may have used any of our builds. Put on one zero, their energies agreed within 0.13 meV per atom in nine of ten, but about one magnetic run in fifty ended in another state."}, "notes": ["The values with spin–orbit coupling rest on a further run, with no atom moved. All the others leave it out.", "The hull is built from a list of measured and predicted phases of these elements, in the same method. Most of those were relaxed by a learned potential and then loosely by DFT, which in a few left the potential's cell as it was.", "In our tests the cohesive energies of 22 transition metals missed by 0.4 eV per atom on average, and a compound carries its elements' errors in proportion.", "The states at the Fermi level are averaged over about 0.1 eV.", "A label such as Au1 counts that element's sites, in the structure's order.", "The formation energy is relative to hcp Mg, fcc Au and hcp Zn.", "Our list of phases has no other structure of this formula, so none was compared."], "values": {"formation_energy_eV_per_atom": -0.381, "energy_above_hull_meV_per_atom": 55, "cohesive_energy_eV_per_atom": 2.76, "band_gap_eV": 0.0, "states_at_fermi_level_per_eV_per_atom": 0.25, "unenhanced_sommerfeld_coefficient_mJ_per_K2_per_mol_of_atoms": 0.59, "density_g_per_cm3": 10.65, "volume_Å3_per_atom": 17.16, "magnetic_order": "none", "formation_energy_with_spin_orbit_eV_per_atom": -0.389, "band_gap_with_spin_orbit_eV": 0.0, "states_at_fermi_level_with_spin_orbit_per_eV_per_atom": 0.25, "dimensions_of_bonding": 3, "is_polar": false, "nearest_neighbours_Å": {"Zn–Zn": 2.55, "Au–Zn": 2.7, "Mg–Au": 2.83}, "neighbours": {"Mg": "8 Au at 2.83 Å, 2 Mg at 3.04 Å and 1 Zn at 3.15 Å", "Au1": "8 Mg at 2.83 Å and 2 Au at 3.04 Å", "Au2": "4 Zn at 2.70 Å, 4 Mg at 2.83 Å and 2 Au at 3.04 Å", "Zn": "4 Zn (2 at 2.55 and 2 at 3.04 Å), 4 Au at 2.70 Å and 1 Mg at 3.15 Å"}, "lowest_mixture_of_other_formulas": [{"formula": "MgAu", "space_group": "Pm-3m", "share_of_atoms": 0.429, "formation_energy_eV_per_atom": -0.61, "structure_is_from": "the Materials Project"}, {"formula": "AuZn3", "space_group": "Pm-3n", "share_of_atoms": 0.286, "formation_energy_eV_per_atom": -0.18, "structure_is_from": "the Materials Project"}, {"formula": "MgAu2Zn", "space_group": "P6_3/mmc", "share_of_atoms": 0.286, "formation_energy_eV_per_atom": -0.431, "structure_is_from": "OQMD"}], "energy_above_that_mixture_meV_per_atom": 55}, "structure": {"cell": {"a": 3.043, "b": 23.452, "c": 3.366}, "sites": [["Mg", "4i", 0, 0.0719, 0], ["Au", "2c", 0.5, 0, 0.5], ["Au", "4j", 0, 0.3561, 0.5], ["Zn", "4i", 0, 0.2063, 0]], "relaxed_in": "r²SCAN", "before_relaxation": {"source": "a calculated one from the Alexandria database", "space_group": "Cmmm", "cell": {"a": 3.326, "b": 22.194, "c": 3.361}, "sites": [["Mg", "4i", 0, 0.0718, 0], ["Au", "2c", 0.5, 0, 0.5], ["Au", "4j", 0, 0.3556, 0.5], ["Zn", "4i", 0, 0.2057, 0]]}}, "notes_on_the_results": {"notes": ["DFT reaches this structure both by itself and after a learned potential has taken the relaxation's first steps. No distortion of lower symmetry was looked for, except any that an order of spins or orbitals brings, so the crystal may be unstable against one.", "No lower state came from starting with parallel spins."]}, "run_times": {"relaxation_and_ground_state": ["The learned potential PET-MAD, first guess at the structure, which DFT may not use (7 atoms): 10 s on 4 vCPUs (Intel Xeon).", "r²SCAN single point, 6 runs (7 atoms): from 10 s (100 k-points, spin-polarised) to 21 s (960 k-points) on 4 vCPUs (AMD EPYC), summing to 86 s.", "r²SCAN relaxation, 4 runs (7 atoms): from 6 s (495 k-points, 2 steps) to 14 s (960 k-points, 5 steps) on 16 vCPUs (AMD EPYC), summing to 45 s.", "r²SCAN relaxation (7 atoms, 120 k-points, 5 steps): 10 s on 4 vCPUs (AMD EPYC).", "r²SCAN single point with band energies (7 atoms, 560 k-points, bands at 429 k-points): 10 s on 16 vCPUs (AMD EPYC).", "r²SCAN single point with density of states (7 atoms, 200 k-points, 1,600-point k-mesh for the density of states): 25 s on 4 vCPUs (AMD EPYC).", "r²SCAN+SOC single point with density of states (7 atoms, 200 k-points, 1,600-point k-mesh for the density of states): 31 s on 16 vCPUs (AMD EPYC).", "Together these used 32 vCPU-minutes."]}}